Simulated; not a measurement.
{"formula": "Zr2Ni3Al", "space_group": "P6_3/mmc", "property": "relaxed structure and formation energy", "method": {"name": "r²SCAN", "program": "dft", "known_error": "On alloys and other crystals with few anions or none in our tests, it missed measured formation enthalpies by 0.05 eV per atom and volumes by 1.5% on average. Its competing phases and elements may have used any of our builds. Put on one zero, their energies agreed within 0.13 meV per atom in nine of ten, but about one magnetic run in fifty ended in another state."}, "notes": ["A learned potential took the relaxation's first steps, and DFT finished it. No distortion of lower symmetry was looked for, except any that an order of spins or orbitals brings, so the crystal may be unstable against one.", "The hull is built from a list of measured and predicted phases of these elements, in the same method. Most of those were relaxed by a learned potential and then loosely by DFT, which in a few left the potential's cell as it was.", "In our tests the cohesive energies of 22 transition metals missed by 0.4 eV per atom on average, and a compound carries its elements' errors in proportion.", "The states at the Fermi level are averaged over about 0.1 eV.", "The formation energy is relative to ω-Zr (lower in r²SCAN than its usual form), ferromagnetic fcc Ni and fcc Al.", "Our list of phases has no other structure of this formula, so none was compared."], "values": {"formation_energy_eV_per_atom": -0.521, "energy_above_hull_meV_per_atom": 57, "cohesive_energy_eV_per_atom": 5.34, "band_gap_eV": 0.0, "states_at_fermi_level_per_eV_per_atom": 0.77, "unenhanced_sommerfeld_coefficient_mJ_per_K2_per_mol_of_atoms": 1.81, "density_g_per_cm3": 7.36, "volume_Å3_per_atom": 14.51, "magnetic_order": "none", "dimensions_of_bonding": 3, "is_polar": false, "nearest_neighbours_Å": {"Ni–Al": 2.47, "Zr–Ni": 2.81}, "neighbours": {"Zr": "9 Ni (3 at 2.81 and 6 at 2.95 Å), 3 Al at 2.95 Å and 4 Zr (1 at 3.04 and 3 at 3.05 Å)", "Ni": "2 Al at 2.47 Å, 4 Ni (2 at 2.47 and 2 at 2.58 Å) and 6 Zr (2 at 2.81 and 4 at 2.95 Å) [icosahedron]", "Al": "6 Ni at 2.47 Å and 6 Zr at 2.95 Å [icosahedron]"}, "shortest_distances_of_other_pairs_Å": {"Al–Al": 3.93}, "lowest_mixture_of_other_formulas": [{"formula": "Ni2ZrAl", "space_group": "P6_3/mmc", "share_of_atoms": 0.667, "formation_energy_eV_per_atom": -0.639, "structure_is_from": "OQMD"}, {"formula": "ZrNi", "space_group": "Cmcm", "share_of_atoms": 0.333, "formation_energy_eV_per_atom": -0.456, "structure_is_from": "the Materials Project"}], "energy_above_that_mixture_meV_per_atom": 57}, "structure": {"cell": {"a": 5.054, "c": 7.868}, "sites": [["Zr", "4f", "1/3", "2/3", 0.057], ["Ni", "6h", 0.8297, 0.6594, 0.25], ["Al", "2a", 0, 0, 0]], "relaxed_in": "r²SCAN", "before_relaxation": {"source": "a calculated one from the Alexandria database", "space_group": "P6_3/mmc", "cell": {"a": 5.093, "c": 7.94}, "sites": [["Zr", "4f", "1/3", "2/3", 0.0556], ["Ni", "6h", 0.8296, 0.6592, 0.25], ["Al", "2a", 0, 0, 0]]}}, "notes_on_the_results": {"notes": ["The relaxed crystal is itself among the listed phases, one built by analogy with a form of Zr₂Fe₃Al.", "No lower state came from starting with parallel or opposed spins."]}, "run_times": {"relaxation_and_ground_state": ["The learned potential PET-OMat, first guess at the structure, which DFT may not use (12 atoms): 11 s on 4 vCPUs (Intel Xeon).", "r²SCAN single point, 8 runs (12 atoms): from 9 s (245 k-points, light settings) to 31 s (245 k-points, spin-polarised, light settings) on 4 vCPUs (Intel Xeon), summing to 2.3 min.", "r²SCAN single point, 4 runs (spin-polarised, light settings): from 10 s (12 atoms, 245 k-points) to 36 s (24 atoms, 120 k-points) on 16 vCPUs (Intel Xeon), summing to 88 s.", "r²SCAN relaxation (12 atoms, 320 k-points, 5 steps): 7 s on 16 vCPUs (Intel Xeon).", "r²SCAN single point with band energies (12 atoms, 320 k-points, bands at 129 k-points): 6 s on 16 vCPUs (Intel Xeon).", "Together these used 37 vCPU-minutes."]}}